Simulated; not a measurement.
{"formula": "TlAlBr4", "space_group": "P2/c", "property": "lattice thermal conductivity", "of": {"temperature_K": 300}, "method": {"name": "the phonons' Boltzmann equation by relaxation times, with three-phonon and isotope scattering, and wave-like tunnelling between branches, on forces from r²SCAN+rVV10", "program": "The DFT code and phono3py 4.13, with our own scripts for the force constants", "known_error": "In our tests near 300 K, some in PBEsol, crystals that were too anharmonic for this method or had imaginary modes came out at 0.3 to 4 times the measured value."}, "notes": ["The crystal is taken as perfectly ordered, and any mixing of its elements on one kind of site, as in a solid solution, would usually lower the conductivity, and greatly if their masses differ widely.", "An element's sites are numbered in the order in which the structure lists them.", "Wavevectors q are in the reciprocal axes of the conventional cell.", "The vibrations are calculated without spin–orbit coupling, which can shift them with such heavy atoms.", "The remaining notes are on the crystal's structure and ground state.", "Without spin–orbit coupling, the gap in r²SCAN+rVV10 of a halide of Tl or Pb is typically about 10% too narrow.", "With spin–orbit coupling a gap in r²SCAN+rVV10 is usually too narrow, so it needn't be nearer the real one than the gap without."], "caution": "Some of these results are doubtful; see the notes after them.", "values": {"conductivity_W_per_m_K": null}, "structure": {"cell": {"a": 8.583, "b": 7.377, "c": 13.104, "beta": 106.31}, "sites": [["Tl", "2e", 0, 0.1061, 0.25], ["Tl", "2f", 0.5, 0.6372, 0.25], ["Al", "4g", 0.2885, 0.2162, 0.0468], ["Br", "4g", 0.1545, 0.4264, 0.123], ["Br", "4g", 0.2019, 0.2554, 0.864], ["Br", "4g", 0.2168, 0.0704, 0.5892], ["Br", "4g", 0.436, 0.2654, 0.3933]], "relaxed_in": "r²SCAN+rVV10", "starting_structure": "a calculated one from the Materials Project"}, "ground_state": {"method": "r²SCAN+rVV10", "program": "dft", "energy_above_hull_meV_per_atom": 0, "magnetic_order": "none"}, "notes_on_the_results": {"notes": ["The conductivity isn't settled, since the fitted force constants give imaginary phonons, among them one of 5i cm⁻¹ at q = (0, 1/6, 0) (in the Brillouin zone of P2/c), with 63% of its kinetic energy on Tl (42% on Tl1 and 21% on Tl2) and 35% on Br (11% on Br3), which may be the fit's error or a real instability.", "With the imaginary modes simply left out, phono3py gives 0.17 W/(m K) at 300 K, as a mean over directions, with principal values from 0.16 to 0.19. That is by relaxation times and tunnelling, and without four-phonon scattering. It may be far off, and counts as no value. In our test in DFT, five real crystals with modes of up to 110i cm⁻¹ came out at 0.3 to 1.9 times their measured conductivities.", "Its harmonic spectrum, by frozen waves, leaves it unsettled whether any mode is imaginary. The lowest came out at 5i cm⁻¹ at q = (0, 1/5, 0)."]}, "run_times": {"this_property": ["Drawing of randomly displaced supercells: 1 s on 4 vCPUs (AMD EPYC).", "r²SCAN+rVV10 single point, 74 runs: from 9 s (72 atoms, 2 k-points) to 25 s (120 atoms, 2 k-points) on 16 vCPUs (AMD EPYC), summing to 20 min.", "r²SCAN DFPT permittivity and Born charges with their ground state (24 atoms, 12 k-points, further k-points of its own for the field's response): 25 s on 16 vCPUs (AMD EPYC).", "phono3py, harmonic phonons, after a fit of force constants to given forces (24 atoms, 245 q-points): 2.6 min on 16 vCPUs (AMD EPYC).", "phono3py, phonon Boltzmann transport by relaxation times with three-phonon scattering, after a fit of force constants to given forces (24 atoms, 245 q-points): 4.9 min on 16 vCPUs (AMD EPYC).", "Together these used 7.5 vCPU-hours."]}}